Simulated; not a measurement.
{"step": "Rh(hfac)(CO)* → Rh(CO)* + hfac*", "abbreviations": {"hfac": "hexafluoroacetylacetonate, C5HO2F6"}, "face": "Rh(211)", "about": "Part of a network of reactions for the thermal atomic layer deposition of Rh on itself. The slab was cut from the crystal at rev-vdW-DF2's lattice (a = 3.811 Å), and is 8.4 Å thick, with its lowest 50% of atoms held. It has (111) terraces three atoms wide, between (100) steps. In rev-vdW-DF2's tests of this slab with Cl, CO and an adatom, a finer k-mesh than the energies' moved an energy of adsorption by up to 0.02 eV (1.3%), a wider cell (where the site was the same) by 0.006 eV (0.4%), and more held layers by 0.03 eV (1.7%), where the percentages are of those energies' mean size. The clean slab has no moment in rev-vdW-DF2, but r²SCAN+rVV10 has a magnetic state that is 2 meV an atom lower, which isn't used.", "method": "Plane-wave PAW DFT in our DFT code. rev-vdW-DF2 made the structures and vibrations, from starts that learned potentials proposed, and r²SCAN+rVV10, optB88-vdW and RPBE are single points on those structures. optB88-vdW is close kin to rev-vdW-DF2, so their agreement shows little, and RPBE has no dispersion, so it binds large fragments too weakly. A star marks what is adsorbed. Each fragment is alone in its cell on a clean face, where a film that grows is crowded and rough. Energies are electronic, with no zero-point energy unless they say so. The slab is Rh120, with its lowest 60 atoms held, in a cell of 1.78 nm² by 25 Å, with a dipole correction. Its k-mesh is 2×2 shifted for structures and 2×2 shifted for energies, which are extrapolated from a Gaussian smearing of 0.2 eV. Each energy had a search for lower electronic states. rev-vdW-DF2's also tested for a magnet, and the other methods have spin only where it found one. Wavenumbers are with the slab held still, so by the reduced mass the stretch of a bond to one of its atoms is too low, by up to about half where that atom is much the lighter. Reactants and products are each at their lowest found, and apart, from runs that aren't among those timed here. Atoms count as bonded within 1.22 times the sum of their covalent radii plus 0.1 Å, and hollows of different stacking aren't told apart.", "search": "The learned potential PET-MAD began 32 scans, and refined the lowest, which it also tried at 24 other places. Another learned potential climbed from 32 copies of the lowest tops. DFT tried 2 of the lowest paths, and a lower one may exist. Moves between sites and conformers are taken to be faster than the step. One calculator jumped between all these structures, which is the likely cause of any warning on its trajectory's energy.", "known_errors": ["Against 15 barriers of small molecules on Ru, Rh, Ir and NiAl, derived from measurements (three are those of functionals that match molecular beams, one of them RPBE), the mean absolute error was 0.41 eV (46% of the mean size) in rev-vdW-DF2, 0.50 (55%) in r²SCAN+rVV10, 0.35 (39%) in optB88-vdW and 0.16 (18%) in RPBE. On average rev-vdW-DF2 put the 7 from the gas 0.56 eV (77%) too low, the 5 splittings on the surface 0.29 eV (31%) too low and the 3 recombinations 0.28 eV (22%) too high. In rev-vdW-DF2, 29 differences between them of over 0.2 eV (0.87 on average) were 58% off, and 86% had the right sign. So rev-vdW-DF2 missed our pass mark (0.2 eV and 25%, with differences under 50% off and 85% right in sign). RPBE met it. Trends between faces are barely tested. No measured case had a halogen, a precursor or a large ligand, or was on Mo or a silicide.", "In all 26 whole reactions that were checked against tabulated enthalpies (of metal halides, carbonyls and RuO₄), all four methods put the way from the gaseous precursor to the film too far uphill, by a mean 1.6 to 1.9 eV a molecule (47% to 57% of the mean size). Their spread doesn't show this error, and how it's shared among the steps is unknown.", "A random 162 steps were searched again on PET-MAD alone, about three times as hard and from another seed. In rev-vdW-DF2 its top was over 0.1 eV lower (about 14% of a typical barrier) in 24, and that much higher in 11. Only 10 of the lower ones were converged saddles that lead to the products, and those were at most 0.5 eV lower.", "As a test of the program alone, VASP made r²SCAN+rVV10 single points on the same structures for 1099 steps of smaller fragments without spin. Its barriers differed from our DFT code's by a mean 0.004 eV (0.6% of their mean size), and by at most 0.03."], "outcome": "The top is a saddle that was converged on DFT's forces, with a negative curvature along its mode. DFT relaxations from its two sides gave the structures before and after it. Those could stop at 0.05 eV/Å, so either may be a shelf and no true minimum.", "top_above_the_reactants_eV": {"rev-vdW-DF2": 0.83, "r²SCAN+rVV10": 0.79, "optB88-vdW": 0.84, "RPBE": 1.09, "range": "0.30 eV, 34% of their mean size (0.05 eV without RPBE)"}, "reaction_energy_eV": {"rev-vdW-DF2": -0.12, "r²SCAN+rVV10": -0.24, "optB88-vdW": 0.01, "RPBE": 0.34, "range": "0.58 eV, 327% of their mean size (0.25 eV without RPBE)", "signs": "differ, but only by RPBE's"}, "rates": {"about": "By transition-state theory, at kT/h over the highest in free energy of the top and the two sides, with no tunnelling, diffusion or count of equivalent paths. Where two fragments meet, a constant is per site, and is to be multiplied by both coverages. The adsorbate's atoms vibrate harmonically on a rigid slab, with imaginary modes and those under 50 cm⁻¹ raised to that, which understates the entropy of what is loosely bound.", "°C": [200, 300, 400], "forward": {"rev-vdW-DF2_zero_point_change_to_the_top_eV": -0.04, "rev-vdW-DF2_prefactor_over_the_top_at_300_°C_per_s": "1.6e+12", "log10_rate_constant_per_s": {"rev-vdW-DF2": [3.7, 5.2, 6.3], "r²SCAN+rVV10": [4.2, 5.6, 6.6], "optB88-vdW": [3.7, 5.2, 6.2], "RPBE": [1.0, 2.9, 4.3], "range": [3.2, 2.7, 2.3], "range_without_RPBE": [0.5, 0.4, 0.4]}}, "backward": {"rev-vdW-DF2_zero_point_change_to_the_top_eV": -0.02, "rev-vdW-DF2_prefactor_over_the_top_at_300_°C_per_s": "2.7e+13", "log10_rate_constant_per_s": {"rev-vdW-DF2": [3.5, 5.2, 6.5], "r²SCAN+rVV10": [2.7, 4.6, 5.9], "optB88-vdW": [4.9, 6.4, 7.4], "RPBE": [5.6, 7.0, 8.0], "range": [2.9, 2.4, 2.1], "range_without_RPBE": [2.2, 1.8, 1.5]}}}, "in_rev-vdW-DF2": {"apart": {"Rh(hfac)(CO)*": "Rh to 5 Rh; C to 1 Rh (×3); O to 1 Rh", "Rh(CO)*": "Rh to 5 Rh; C to 2 Rh", "hfac*": "O to 2 Rh (×2); C to 1 Rh (×3)"}, "along_the_path": {"before": {"eV_against_the_top_on_the_structures_mesh": -0.77, "parting_Rh1–O9_Å": 2.02, "bonded": "Rh to 5 Rh; C to 1 Rh (×4); O to 1 Rh (×2)"}, "top": {"eV_against_the_top_on_the_structures_mesh": 0.0, "parting_Rh1–O9_Å": 2.25, "bonded": "Rh to 4 Rh; C to 1 Rh (×4); O to 1 Rh (×2)"}, "after": {"eV_against_the_top_on_the_structures_mesh": -0.52, "parting_Rh1–O9_Å": 3.62, "bonded": "Rh to 5 Rh; C to 1 Rh (×4); O to 1 Rh (×2)"}}, "at_the_top": {"bonds_to_the_slab_Å": {"Rh1–Rh(s)": [2.54, 2.62, 2.91, 3.1], "C2–Rh(s)": [2.09], "O4–Rh(s)": [2.02], "C5–Rh(s)": [2.19], "C6–Rh(s)": [2.15], "C8–Rh(s)": [2.29], "O9–Rh(s)": [2.07]}, "own_bonds_Å": {"Rh1–C2": 1.9, "C2–O3": 1.2, "O4–C5": 1.32, "C5–C6": 1.45, "C6–C8": 1.48, "Rh1–O9": 2.25, "C8–O9": 1.36, "C8–C10": 1.53, "C10–F11": 1.36, "C10–F12": 1.36, "C10–F13": 1.35, "C5–C14": 1.54, "C14–F15": 1.36, "C14–F16": 1.35, "C14–F17": 1.35}, "bader_charge_e": -1.13, "bader_charges_e": {"Rh1": 0.33, "C2": 0.73, "O3": -1.05, "O4": -0.98, "C5": 0.63, "C6": -0.09, "C8": 0.55, "O9": -1.03, "C10": 1.74, "F11": -0.61, "F12": -0.66, "F13": -0.64, "C14": 1.75, "F15": -0.64, "F16": -0.64, "F17": -0.61}, "work_function_eV": {"clean": 5.14, "with_it": 5.63}, "d_band_centre_of_the_bonded_atoms_when_clean_eV": -1.74, "largest_move_of_a_slab_atom_Å": 0.23, "wavenumbers_cm-1": "34i 40 43 46 47 51 57 73 81 95 100 149 167 169 201 218 235 287 293 297 360 367 375 417 437 449 479 487 507 543 561 591 626 663 702 767 805 872 962 1009 1047 1074 1092 1101 1159 1171 1201 1276 1366 1666 3047", "structure_Å": "Rh1 0.00 0.00 1.07; C2 -0.74 -1.72 1.43; O3 -0.78 -2.39 2.43; O4 3.67 1.54 1.98; C5 3.66 2.86 2.06; C6 2.52 3.74 1.89; H7 2.59 4.71 2.39; C8 1.15 3.35 1.49; O9 0.95 2.04 1.21; C10 0.07 3.92 2.42; F11 0.21 3.38 3.66; F12 -1.19 3.64 2.01; F13 0.17 5.27 2.56; C14 4.84 3.41 2.87; F15 4.93 4.76 2.82; F16 6.02 2.90 2.43; F17 4.71 3.06 4.18; Rh(s) -0.20 0.15 -1.46; Rh(s) 1.67 1.89 -0.73; Rh(s) 2.21 -0.75 -0.67; Rh(s) -2.39 -0.27 0.02; Rh(s) -1.78 -2.89 0.06; Rh(s) 4.10 1.03 0.08; Rh(s) 3.59 3.68 0.03; Rh(s) 1.10 4.48 -0.51"}}, "notes": ["Whatever has over nine atoms other than H is in a wider cell than the rest. Each energy is taken against its own cell's clean slab."], "run_times": ["a search for a fragment's poses with the learned potential PET-MAD (137 atoms): 1,589 s on 16 vCPUs (Intel Xeon).", "a search for a step's saddles with the learned potential PET-MAD (137 atoms): 4,298 s on 16 vCPUs (Intel Xeon).", "rev-vdW-DF2 search for a saddle and its ends in our DFT code, with the learned potential PET-MAD choosing the steps (137 atoms): 7,114 s on 16 vCPUs (AMD EPYC).", "rev-vdW-DF2 relaxation of a slab in our DFT code (120 atoms): 124 s on 16 vCPUs (AMD EPYC).", "rev-vdW-DF2 single point on a slab in our DFT code, with a search for lower electronic states, 3 runs (120 to 137 atoms): 351 to 678 s each on 16 vCPUs (Intel Xeon).", "r²SCAN+rVV10 single point on a slab in our DFT code, with a search for lower electronic states, 2 runs (120 to 137 atoms): 295 to 455 s each on 16 vCPUs (AMD EPYC, Intel Xeon).", "optB88-vdW single point on a slab in our DFT code, with a search for lower electronic states, 2 runs (120 to 137 atoms): 85 to 120 s each on 16 vCPUs (AMD EPYC).", "RPBE single point on a slab in our DFT code, with a search for lower electronic states, 2 runs (120 to 137 atoms): 174 to 331 s each on 16 vCPUs (Intel Xeon).", "searches for saddles and their ends with a learned potential, and not DFT (137 atoms): 21 s on one shared H100.", "rev-vdW-DF2 force constants of an adsorbate by finite differences in our DFT code, 3 runs (137 atoms): 2,199 to 4,570 s each on 16 vCPUs (AMD EPYC, Intel Xeon)."]}